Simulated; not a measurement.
{"formula": "SiC", "space_group": "P6_3mc", "property": "point defect", "of": {"defect": "La on Si's site", "site": ["Si", "2a", 0, 0, 0]}, "method": {"name": "r²SCAN supercell at one k-point, searched from several starting structures in PBEsol, corrected for its size, and set against HSE06's band edges, with the energies of the states that are stable or nearly so from a larger supercell of 184 atoms", "program": "VASP 6.6.1, with our DFT code for the band edges and the permittivity, and pydefect 0.10.1 for the correction", "known_error": "This sort of defect wasn't checked systematically, but donors' levels deeper than 0.1 eV were 0.4 eV from measured ones on average, and anion vacancies' 0.6 eV; formation energies were 0.5 eV off for Schottky and Frenkel pairs, nearly all in halides, and a like calculation of neutral oxygen vacancies was 0.8 eV off; those tests had no larger supercell."}, "notes": ["The remaining notes are on the crystal's structure and ground state.", "A crystal with this formula and space group has been made, but this one began from another, predicted structure, and needn't have the same arrangement of atoms.", "The gap in r²SCAN is typically 20 to 30% too narrow, by our tests."], "caution": "Some of these results are doubtful; see the notes after them.", "values": {"host_band_gap_eV": 3.14, "stable_charges": [2, 1, 0, -1], "transition_levels": [{"charges": "+2/+1", "above_valence_band_eV": 0.34, "below_conduction_band_eV": 2.81}, {"charges": "+1/0", "above_valence_band_eV": 0.77, "below_conduction_band_eV": 2.38}, {"charges": "0/-1", "above_valence_band_eV": 1.3, "below_conduction_band_eV": 1.84}], "formation_energy_with_fermi_level_at_valence_band_top_eV": {"+3": 5.33, "+2": 5.17, "+1": 5.51, "0": 6.27, "-1": 7.58}, "formation_energy_with_fermi_level_in_mid_gap_eV": 6.01, "growth_for_these_energies": {"favours_the_defect": "most", "chemical_potentials_from_elements_at_0_K_eV": {"La": -1.05, "Si": -0.58}, "in_equilibrium_with": ["solid LaC₄ from our own calculations", "solid La₃Si₄ from Alexandria"]}, "unpaired_electrons": {"+2": 3, "+1": null, "0": 1, "-1": 0}, "capture_of_a_carrier": {"charge_before": 0, "captures": "electron", "zero_phonon_line_eV": 1.84, "relaxation_energy_eV": 0.42, "mean_phonon_energy_meV": 71, "huang_rhys_factor": 6.0, "classical_barrier_to_nonradiative_capture_eV": 1.18, "emission_peak_if_radiative_eV": 1.41, "emission_width_at_300_K_eV": 0.44}}, "structure": {"cell": {"a": 3.078, "c": 10.076}, "sites": [["Si", "2a", 0, 0, 0], ["Si", "2b", "1/3", "2/3", 0.2501], ["C", "2a", 0, 0, 0.1874], ["C", "2b", "1/3", "2/3", 0.4381]], "relaxed_in": "r²SCAN", "starting_structure": "a calculated one from the Alexandria database"}, "ground_state": {"method": "r²SCAN", "program": "our DFT code", "energy_above_hull_meV_per_atom": 0, "magnetic_order": "none"}, "notes_on_the_results": {"notes": ["Charges from +3 to −1 were calculated, in a supercell of 96 atoms whose images lie 10.1 Å apart. There, at one mean-value k-point, away from Γ, VASP relaxed 48 defect structures with PBEsol, and then, with r²SCAN, the best at each charge that the defect held. A relaxation stops, often at its first step in the second functional, once it is predicted to gain under 4 meV more in the first or 8 meV in the second, and that gain is counted. One that runs out of steps may have up to 50 meV left. The size correction (after Kumagai and Oba) uses a static permittivity of 9.8 to 10.4 by axis. Each of two sites of Si had its own search through the charges. The numbers here are for the site Si1, on which the defect costs least in r²SCAN, to within 0.05 eV, at a charge of 0.", "Aligned by the mean electrostatic potential, HSE06's valence-band top lies 0.49 eV below r²SCAN's, and its conduction-band bottom 0.04 eV above r²SCAN's, whose gap is 2.61 eV with the supercell's settings. Unless it is said below, a deep level stays put while those edges move, so its depth changes by that edge's shift.", "With r²SCAN, VASP also relaxed the states that are stable or nearly so in a larger supercell, of 184 atoms whose images lie 13.0 Å apart, and corrected them likewise. That changed their energies by −0.16 eV at +3, −0.14 eV at +2, −0.07 eV at +1, −0.09 eV at 0, −0.07 eV at 0 with the hole trapped, −0.10 eV at 0 with the hole trapped in another way and −0.18 eV at −1. The results include those changes, while the structures, the relaxation that follows a capture and any other state's energy are the first cell's. Counting from the valence-band top, the first cell alone gave (+2/+1) at 0.26 eV; (+1/0) at 0.79 eV; (0/−1) at 1.39 eV. A still larger cell might move the formation energy by up to as much again, either way.", "At a charge of −1, it has 4 C at 2.32 Å, where Si had 4 C at 1.88 Å. At a charge of 0, with one unpaired electron and 46% of the atoms' spin on one C, it has 4 C at 2.29 to 2.32 Å, where Si had 4 C at 1.88 Å. At a charge of +1, with two unpaired electrons and 71% of the atoms' spin on three C and one La, it has 4 C at 2.27 to 2.39 Å, where Si had 4 C at 1.88 Å. At a charge of +2, with three unpaired electrons and 63% of the atoms' spin on one La and three C, it has 4 C at 2.27 to 2.41 Å, where Si had 4 C at 1.88 Å.", "At a charge of 0 the defect can capture an electron from the conduction-band bottom, which frees 1.84 eV. The atoms then move, by 2.3 amu^½ Å in mass-weighted distance, and give 0.42 eV to phonons, so the emission peaks at 1.41 eV. Of that relaxation, 0.09 eV is the correction for the cell's size, mostly for the ions' polarisation beyond it. The motion and its forces are only those within the cell. By the forces that set off that motion, the phonons' mean energy is 71 meV, and so the Huang–Rhys factor is 6.0. That makes the band 0.41 eV wide at half its height in the cold, and 0.44 eV at 300 K. The two states' parabolas cross 1.2 eV up, which is the classical barrier to capture without light. Any error in HSE06's gap passes into these energies. Stiff modes rule the phonons' mean energy, so the Huang–Rhys factor is a lower bound. In our tests in GaN, this method's emission peaks were 0.15 to 0.9 eV too low.", "Where La has a partly filled d or f shell, its levels are less sure, since r²SCAN misplaces such a shell. The spin isn't settled, since in the first supercell, with no unpaired electrons the charge of +1 lies only about 0.12 eV higher than with two.", "The levels on the other site are only for information, and are from r²SCAN's energies in the first supercell, counted from HSE06's valence-band top. On Si2 it costs 0.60 eV more in mid-gap, and has (+2/+1) at 0.45 eV; (+1/0) at 0.87 eV; (0/−1) at 1.54 eV.", "The supercell's shape and volume were held, and the strain around this La reaches its images, so the formation energies may be too high or too low.", "At a charge of +3, where it isn't stable, the last carriers may be the band's own, which only so small a cell holds near the defect. The size correction reaches 2.3 eV in the first supercell, so the energy at a charge of +3 is less sure. The level (+2/+1) lies inside r²SCAN's own valence band, and would leave the gap if it moved with that edge to HSE06's. Each charge's spin was chosen at a k-point that splits degenerate levels, and in PBEsol unless another came close there, so a higher one may be the true one. Only the nearest neighbours are listed, so longer bonds may be left out. An element's sites are numbered in the order in which the structure lists them. HSE06 often makes so wide a gap too narrow, by a few tenths of an eV or, in the widest, by over 2 eV, so levels may lie further from one edge or both than is given, and one just inside the true gap may be missed. The edges' error also passes into the formation energies of charged states, and of those with a shallow or localised carrier.", "The functionals r²SCAN, HSE06 and DD-RSH-CAM agree that this defect can turn positive (a donor level) or negative (an acceptor level), and that it is stable at a charge of +2, +1, 0 and −1. A level counts here however deep it is, and needn't dope the crystal. Of the levels that can be compared, (+1/0) differs most: r²SCAN, HSE06 and DD-RSH-CAM put it 25%, 17% and 21% of the way up their gaps, and differ by 8% of the gap. These results aren't independent: each hybrid starts from r²SCAN's structures and spins and tries no other charge, and r²SCAN takes HSE06's band edges.", "Across a series of dopants on Si's site in this crystal, r²SCAN, HSE06 and DD-RSH-CAM agree on the trend of the levels that all three give as values. Among 8 dopants, 39 pairs of those levels have the same charges and lie at least 5% of the gap apart in some functional, and all three put 39 of these pairs in the same order. That leaves out any level that one of them doesn't settle, on which they may agree less. On whether a dopant can turn positive, negative, both or neither anywhere in the gap, they agree for 6 of the 8 whose stable charges all three give."]}, "run_times": {"this_property": ["Our DFT code, r²SCAN single point (8 atoms, 192 k-points): 10 s on 4 vCPUs (Intel Xeon).", "Our DFT code, HSE06 single point with band energies (8 atoms, 192 k-points, bands at 2 k-points): 10 s on 16 vCPUs (Intel Xeon).", "Our DFT code, r²SCAN single point with band energies (8 atoms, 300 k-points, bands at 4 k-points): 7 s on 4 vCPUs (Intel Xeon).", "Our DFT code, r²SCAN DFPT Γ-point phonons, permittivity and Born charges with their ground state (8 atoms, 192 k-points, further k-points of its own for the field's response): 13 s on 16 vCPUs (Intel Xeon).", "pydefect, finite-size charge corrections, 77 runs: 1 to 5 s each on 4 vCPUs (AMD EPYC), summing to 3.2 min.", "Its runs, timed or not, include those on the perfect crystal, and any on an element, but not those behind its hull of competing phases."]}}